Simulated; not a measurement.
{"formula": "Sr5Bi2Sb2", "space_group": "Cmce", "property": "orbital make-up of the electronic states", "method": {"name": "r²SCAN+rVV10, with Löwdin's projections of the states", "program": "our DFT code", "known_error": "In our tests on 61 crystals, our DFT code and VASP agreed within 0.05 eV on a centre and 1 point on a share nine times in ten, but another choice of orbitals often changes a share by 10 to 60% of itself, and typically moves a centre by 0.1 eV, or by 0.3 for an early metal's d and 0.7 for a metal's p."}, "notes": ["Our DFT code projects the states on free atoms' orbitals, made orthogonal by Löwdin's method, and our own script averages over energy, so counts and shares are approximate.", "A shell's centre is the mean energy of the middle 80% of its filled states, over all its element's atoms, and its marks are the means around their 10% and 90% points. Its count includes its share of the bonds, so a formally empty shell has one too.", "Energies are from the valence-band top, and states are counted down to −17 eV. A shell may have gaps between its marks, so its centre is a mean and needn't be a level. Weight in a distant band can pull a mark far out, and the centre too.", "The shares of the highest filled and the lowest empty state are means over any states that are degenerate with them. Those within 0.3 eV can differ, since a flatter band nearby can outweigh that state.", "The rest of the states lies in shells that aren't named, such as most elements' outer s, or in no orbital, as between the atoms. Most metals' empty p shells aren't projected on, so their neighbours' counts and shares take in part of that weight.", "The empty d shell of Sr is projected on for the shares, and not for the counts.", "The d shell of Sr is wide enough to take in part of the neighbours' states, so its weight in the filled states can be too high.", "These states are calculated without spin–orbit coupling, which would split Bi 6p and Sb 5p, and could mix or swap the make-up of the band edges.", "The remaining notes are on the crystal's structure and ground state.", "Without spin–orbit coupling, the gap in r²SCAN+rVV10 of a compound of Pb, Bi or Po can be far wider than the real one, as it is in PbTe and Bi₂Te₃."], "structure": {"cell": {"a": 17.157, "b": 8.697, "c": 8.717}, "sites": [["Sr", "4a", 0, 0, 0], ["Sr", "16g", 0.1443, 0.1685, 0.3347], ["Bi", "8d", 0.199, 0, 0], ["Sb", "8f", 0, 0.1178, 0.6181]], "relaxed_in": "r²SCAN+rVV10", "starting_structure": "a calculated one from the Alexandria database"}, "values": {"filled_shells": {"Bi 6s": {"electrons_per_atom": 1.8, "centre_eV": -9.92, "lower_mark_eV": -10.1, "upper_mark_eV": -9.7}, "Bi 6p": {"electrons_per_atom": 4.9, "centre_eV": -1.32, "lower_mark_eV": -2.3, "upper_mark_eV": -0.5}, "Sb 5s": {"electrons_per_atom": 1.8, "centre_eV": -9.35, "lower_mark_eV": -10.5, "upper_mark_eV": -7.6}, "Sb 5p": {"electrons_per_atom": 4.4, "centre_eV": -2.49, "lower_mark_eV": -3.9, "upper_mark_eV": -1.2}}, "shares_within_0.3_eV_of_the_valence_band_top_percent": {"Bi 6p": 71, "Sr 4d": 18, "Sb 5p": 5, "the rest": 5}, "shares_within_0.3_eV_of_the_conduction_band_bottom_percent": {"Sr 4d": 42, "Sb 5p": 40, "Sb 5s": 6, "Bi 6p": 3, "the rest": 8}, "shares_of_the_highest_filled_state_percent": {"Bi 6p": 72, "Sr 4d": 21, "Sb 5p": 5, "the rest": 3}, "shares_of_the_lowest_empty_state_percent": {"Sr 4d": 40, "Sb 5p": 38, "Sb 5s": 7, "Bi 6p": 2, "Bi 6s": 1, "the rest": 11}}, "ground_state": {"method": "r²SCAN+rVV10", "program": "our DFT code", "energy_above_hull_meV_per_atom": 8, "magnetic_order": "none"}, "notes_on_the_results": {"notes": ["The remaining notes are on the crystal's structure and ground state.", "Spin–orbit coupling takes the ground state's density of states at the Fermi level from 0.00 to 0.25 per eV per atom."]}, "run_times": {"this_property": ["Our DFT code, r²SCAN+rVV10 single point with density of states, 2 runs (18 atoms, 4×4×4 k-mesh, 7×7×7 k-mesh for the density of states): 65 to 79 s each on 16 vCPUs (AMD EPYC).", "Of these, the runs added for the analysis of the shells (methods run: r²SCAN+rVV10) used 17 vCPU-minutes.", "Of these, the runs added for the analysis of the band edges (methods run: r²SCAN+rVV10) used 21 vCPU-minutes.", "A calculation may also rest on runs that weren't added for it."]}}